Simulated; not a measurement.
{"formula": "TlBa2Ca3Cu4O11", "space_group": "Pmm2", "property": "relaxed structure and formation energy", "method": {"name": "r²SCAN", "program": "dft", "known_error": "On oxides and halides in our tests, it missed measured formation enthalpies by 0.07 eV per atom and volumes by 1% on average. Its competing phases and elements may have used any of our builds. Put on one zero, their energies agreed within 0.13 meV per atom in nine of ten, but about one magnetic run in fifty ended in another state."}, "notes": ["A learned potential took the relaxation's first steps, and DFT finished it. No distortion of lower symmetry was looked for, except any that an order of spins or orbitals brings, so the crystal may be unstable against one.", "The values with spin–orbit coupling rest on a further run, with no atom moved and the spins started along c. All the others leave it out.", "The hull is built from a list of measured and predicted phases of these elements, in the same method. Most of those were relaxed by a learned potential and then loosely by DFT, which in a few left the potential's cell as it was.", "In our tests the cohesive energies of 22 transition metals missed by 0.4 eV per atom on average, and a compound carries its elements' errors in proportion.", "Without spin–orbit coupling, which lowers free atoms of Tl, Pb, Bi and Po, the cohesive energy is too high.", "The states at the Fermi level are averaged over about 0.1 eV.", "A label such as Ca1 counts that element's sites, in the structure's order.", "Our list of phases has no other structure of this formula, so none was compared.", "The relaxed crystal is itself among the listed phases, one from the Materials Project.", "r²SCAN binds monovalent Cu in oxides too weakly against divalent Cu and the metal, by about 0.1 eV for each Cu atom in our test against measurement. So it makes Cu₂O unstable against CuO and Cu, though the real one is stable.", "Without a U, r²SCAN can turn an insulating oxide or halide with moments into a metal.", "r²SCAN can give a metal moments that are too large, or that the real one lacks, and can choose the wrong order."], "values": {"formation_energy_eV_per_atom": -1.9, "energy_above_hull_meV_per_atom": 16, "cohesive_energy_eV_per_atom": 4.72, "band_gap_eV": 0.0, "states_at_fermi_level_per_eV_per_atom": 0.14, "unenhanced_sommerfeld_coefficient_mJ_per_K2_per_mol_of_atoms": 0.34, "density_g_per_cm3": 6.15, "volume_Å3_per_atom": 13.23, "magnetic_order": "antiferromagnetic", "kind_of_order_is_decided_in_this_method": true, "net_moment_μB_per_formula_unit": 0.0, "formation_energy_with_spin_orbit_eV_per_atom": -1.897, "band_gap_with_spin_orbit_eV": 0.0, "states_at_fermi_level_with_spin_orbit_per_eV_per_atom": 0.15, "dimensions_of_bonding": 3, "is_polar": true, "nearest_neighbours_Å": {"Cu–O": 1.91, "Tl–O": 2.11, "Ca–O": 2.38, "Ba–O": 2.67}, "neighbours": {"Tl": "4 O (2 at 2.11 and 2 at 2.33 Å) [TlO₄, with angles of 94, 110 and 165°]", "Ba": "9 O at 2.67 to 2.92 Å", "Ca1 and Ca2": "8 O at 2.38 to 2.55 Å [CaO₈ cube]", "Cu1": "5 O (2 at 1.91, 2 at 1.92 and 1 at 2.61 Å) [CuO₄ square]", "Cu2": "4 O at 1.91 Å [CuO₄ square]", "O1": "2 Tl at 2.33 Å (110° apart) and 2 Ba at 2.67 Å", "O2": "1 Tl at 2.11 Å, 1 Cu at 2.61 Å and 4 Ba (2 at 2.72 and 2 at 2.79 Å)", "O3 and O5": "2 Cu at 1.91 to 1.92 Å (171° apart), 2 Ca at 2.38 to 2.39 Å and 2 Ba at 2.92 Å", "O4 and O6": "2 Cu at 1.91 Å (179° apart) and 4 Ca at 2.47 to 2.55 Å"}, "shortest_distances_of_other_pairs_Å": {"Ca–Cu": 3.13, "Cu–Cu": 3.18, "Ca–Ca": 3.26, "Ba–Cu": 3.39, "Ba–Ca": 3.64, "Tl–Ba": 3.67, "Tl–Tl": 3.81, "Ba–Ba": 3.81}, "lowest_mixture_of_other_formulas": [{"formula": "Ba2Cu3O6", "space_group": "P2/m", "share_of_atoms": 0.436, "formation_energy_eV_per_atom": -1.609, "structure_is_from": "Alexandria"}, {"formula": "Ca2CuO3", "space_group": "Immm", "share_of_atoms": 0.4, "formation_energy_eV_per_atom": -2.418, "structure_is_from": "the Materials Project"}, {"formula": "Tl2BaO4", "space_group": "Pnma", "share_of_atoms": 0.111, "formation_energy_eV_per_atom": -1.443, "structure_is_from": "the Materials Project"}, {"formula": "Tl2CaO2", "space_group": "R-3m", "share_of_atoms": 0.04, "formation_energy_eV_per_atom": -1.706, "structure_is_by_analogy": true}, {"formula": "CaCu3O4", "space_group": "Pm-3n", "share_of_atoms": 0.013, "formation_energy_eV_per_atom": -1.402, "structure_is_from": "the Materials Project"}], "energy_above_that_mixture_meV_per_atom": 16}, "structure": {"cell": {"a": 3.812, "b": 19.091, "c": 3.819}, "sites": [["Tl", "1a", 0, 0, -0.0214], ["Ba", "2h", 0.5, 0.1386, 0.4186], ["Ca", "1d", 0.5, 0.5, 0.4192], ["Ca", "2h", 0.5, 0.3294, 0.4191], ["Cu", "2g", 0, 0.2464, 0.9186], ["Cu", "2g", 0, 0.4168, 0.9192], ["O", "1c", 0.5, 0, 0.3302], ["O", "2g", 0, 0.1097, 0.9066], ["O", "2g", 0, 0.2544, 0.4186], ["O", "2g", 0, 0.4178, 0.4192], ["O", "2h", 0.5, 0.2545, 0.9195], ["O", "2h", 0.5, 0.4179, 0.9192]], "relaxed_in": "r²SCAN", "before_relaxation": {"source": "a calculated one from the Materials Project", "space_group": "Pmm2", "cell": {"a": 3.848, "b": 19.436, "c": 3.862}, "sites": [["Tl", "1a", 0, 0, 0], ["Ba", "2h", 0.5, 0.1391, 0.429], ["Ca", "1d", 0.5, 0.5, 0.4156], ["Ca", "2h", 0.5, 0.3292, 0.418], ["Cu", "2g", 0, 0.2461, 0.9196], ["Cu", "2g", 0, 0.4165, 0.9159], ["O", "1c", 0.5, 0, 0.3506], ["O", "2g", 0, 0.1091, 0.9205], ["O", "2g", 0, 0.2544, 0.4204], ["O", "2g", 0, 0.4179, 0.4158], ["O", "2h", 0.5, 0.2551, 0.9195], ["O", "2h", 0.5, 0.4182, 0.9158]]}}, "notes_on_the_results": {"notes": ["Through its 4 O, Tl shares edges with 4 Ba, and corners with 2 Tl (Tl–O–Tl 110°), 4 Ba and 2 Cu. Through its 9 O, Ba shares faces with 4 Ba, 1 Ca and 4 Cu, edges with 2 Tl, and corners with 2 Tl, 5 Ba and 4 Ca. Through its 8 O, Ca1 shares faces with 2 Ca, edges with 4 Ca and 8 Cu, and corners with 8 Ca. Through its 8 O, Ca2 shares faces with 1 Ba and 1 Ca, edges with 4 Ca and 8 Cu, and corners with 4 Ba and 4 Ca. Through its 5 O, Cu1 shares faces with 4 Ba, edges with 4 Ca, and corners with 1 Tl and 4 Cu (Cu–O–Cu 171°). Through its 4 O, Cu2 shares edges with 8 Ca, and corners with 4 Cu (Cu–O–Cu 179°).", "The formation energy is relative to hcp Tl, bcc Ba, fcc Ca, fcc Cu and O₂ molecules."]}, "run_times": {"relaxation_and_ground_state": ["The learned potential PET-MAD, first guess at the structure, which DFT may not use (21 atoms): 18 s on 4 vCPUs (AMD EPYC).", "r²SCAN single point, 2 runs (21 atoms): 40 s (98 k-points, light settings) and 57 s (30 k-points, spin-polarised) on 4 vCPUs (Intel Xeon).", "r²SCAN single point, 44 runs (spin-polarised): from 14 s (42 atoms, 49 k-points, light settings) to 4.8 min (21 atoms, 392 k-points) on 16 vCPUs, summing to 38 min.", "r²SCAN relaxation (21 atoms, 160 k-points, spin-polarised, 5 steps): 72 s on 16 vCPUs (Intel Xeon).", "r²SCAN single point with band energies (42 atoms, 196 k-points, bands at 102 k-points, spin-polarised): 1.9 min on 16 vCPUs (AMD EPYC).", "r²SCAN single point with density of states (42 atoms, 36 k-points, 288-point k-mesh for the density of states, spin-polarised): 2.9 min on 16 vCPUs (Intel Xeon).", "r²SCAN+SOC single point with density of states (42 atoms, 36 k-points, 288-point k-mesh for the density of states): 4.9 min on 16 vCPUs (Intel Xeon).", "Together these used 13 vCPU-hours."]}}